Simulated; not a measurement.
{"formula": "ZnSnAsP", "space_group": "I2_12_12_1", "property": "point defect", "of": {"defect": "P vacancy"}, "method": {"name": "r²SCAN supercell at one k-point, searched from several starting structures in PBEsol, corrected for its size, and set against HSE06's band edges", "program": "VASP 6.6.1, with our DFT code for the band edges and the permittivity, and pydefect 0.10.1 for the correction", "known_error": "Seven anion vacancies' levels were 0.6 eV from measured ones on average; formation energies were 0.5 eV off for Schottky and Frenkel pairs, nearly all in halides, and a like calculation of neutral oxygen vacancies was 0.8 eV off."}, "notes": ["Charges from +3 to −1 were calculated, in a supercell of 48 atoms whose images lie 10.8 Å apart. There, at one mean-value k-point, away from Γ, VASP relaxed twelve defect structures with PBEsol, and then, with r²SCAN, the best at each charge that the defect held. A relaxation stops, often at its first step in the second functional, once it is predicted to gain under 4 meV more in the first or 8 meV in the second, and that gain is counted. One that runs out of steps may have up to 50 meV left. The size correction (after Kumagai and Oba) uses a static permittivity of 14.1 to 14.3 by axis."], "caution": "Some of these results are doubtful; see the notes after them.", "values": {"host_band_gap_eV": 1.14, "stable_charges": [0, -1], "further_charges_may_be_stable": true, "transition_levels": [{"charges": "0/-1", "above_valence_band_eV": 0.69, "below_conduction_band_eV": 0.44}], "formation_energy_with_fermi_level_at_valence_band_top_eV": {"0": 1.35, "-1": 2.05}, "formation_energy_with_fermi_level_in_mid_gap_eV": 1.35, "growth_for_these_energies": {"favours_the_defect": "most", "chemical_potentials_from_elements_at_0_K_eV": {"P": -0.48}, "in_equilibrium_with": ["the phases into which the crystal would decompose, in its place", "elemental Sn", "solid ZnSnP₂ from the Materials Project", "solid Zn₃P₂ from the Materials Project"]}, "opposite_growth": {"chemical_potentials_from_elements_at_0_K_eV": {"P": -0.08}, "in_equilibrium_with": ["the phases into which the crystal would decompose, in its place", "solid ZnSnAs₂ from the Materials Project", "solid ZnSnP₂ from the Materials Project", "solid SnAs (structure by analogy)", "solid ZnP₂ from the Materials Project"], "adds_to_formation_energy_eV": 0.4}, "unpaired_electrons": {"0": 1, "-1": 0}, "capture_of_a_carrier": {"charge_before": -1, "captures": "hole", "zero_phonon_line_eV": 0.7, "relaxation_energy_eV": 0.15, "mean_phonon_energy_meV": 17, "huang_rhys_factor": 8.7, "classical_barrier_to_nonradiative_capture_eV": 0.52, "emission_peak_if_radiative_eV": 0.55, "emission_width_at_300_K_eV": 0.21}}, "structure": {"cell": {"a": 5.737, "b": 5.766, "c": 11.557}, "sites": [["Zn", "4c", 0, 0.25, 0.1164], ["Sn", "4c", 0, 0.25, 0.6236], ["As", "4a", 0.779, 0, 0.25], ["P", "4b", 0.25, 0.0169, 0]], "relaxed_in": "r²SCAN", "starting_structure": "a calculated one, made by putting other elements into a structure from the Materials Project or the Crystallography Open Database and relaxing it with the learned potential PET-OMat"}, "ground_state": {"method": "r²SCAN", "program": "our DFT code", "energy_above_hull_meV_per_atom": 5, "magnetic_order": "none"}, "notes_on_the_results": {"notes": ["Aligned by the mean electrostatic potential, HSE06's valence-band top lies 0.22 eV below r²SCAN's, and its conduction-band bottom 0.17 eV above r²SCAN's, whose gap is 0.75 eV with the supercell's settings. These values leave out spin–orbit coupling, which narrows the ground state's gap by 0.06 eV. Unless it is said below, a deep level stays put while those edges move, so its depth changes by that edge's shift.", "It isn't clear whether one of its orbitals shifts with a band edge from r²SCAN to HSE06, which leaves its donor level (between 0.76 and 1.14 eV below the conduction-band bottom) unsettled.", "At a charge of 0, with one unpaired electron and 62% of the atoms' spin on two Sn and two As, its 2 nearest Zn (at first 2.38 Å away) move about 0.45 Å outwards, and its 2 nearest Sn (at first 2.54 Å away) move about 0.35 Å inwards. At a charge of −1, its 2 nearest Zn (at first 2.38 Å away) move about 0.35 Å outwards, and its 2 nearest Sn (at first 2.54 Å away) move about 0.4 Å inwards.", "These energies put the crystal 5 meV per atom above its competing phases of other formulas, which is within the functional's error, so it is taken as level with them, which narrows the chemical potentials' range or fixes them.", "At a charge of −1 the defect can capture a hole from the valence-band top, which frees 0.70 eV. The atoms then move, by 4.0 amu^½ Å in mass-weighted distance, and give 0.15 eV to phonons, so the emission peaks at 0.55 eV. By the forces that set off that motion, the phonons' mean energy is 17 meV, and so the Huang–Rhys factor is 8.7. That makes the band 0.12 eV wide at half its height in the cold, and 0.21 eV at 300 K. The two states' parabolas cross 0.52 eV up, which is the classical barrier to capture without light. Any error in HSE06's gap passes into these energies. Stiff modes rule the phonons' mean energy, so the Huang–Rhys factor is a lower bound. In our tests in GaN, this method's emission peaks were 0.15 to 0.9 eV too low.", "The charge +1 would be stable if its energy weren't taken to move with the valence-band top from r²SCAN to HSE06. In our runs HSE06 gave about two thirds of such defects a positive charge, so any level near that band may be wrong, and +1 may be stable.", "These numbers aren't settled, and are only for information. With the Fermi level at the valence-band top, the formation energy came out at 1.41 eV at a charge of +1.", "The remaining notes are on the crystal's structure and ground state.", "At its size, the gap in r²SCAN is typically 20 to 40% too narrow, by our tests, and can be under half the real one."]}, "run_times": {"this_property": ["Our DFT code, r²SCAN single point (8 atoms, 48 k-points): 7 s on 4 vCPUs (AMD EPYC).", "Our DFT code, HSE06 single point with band energies (8 atoms, 75 k-points, bands at 1 k-point): 56 s on 16 vCPUs (AMD EPYC).", "Our DFT code, r²SCAN single point with band energies (8 atoms, 5×5×5 k-mesh, bands at 4 k-points): 12 s on 4 vCPUs (AMD EPYC).", "Our DFT code, r²SCAN DFPT Γ-point phonons, permittivity and Born charges with their ground state (8 atoms, 200 k-points, further k-points of its own for the field's response): 6.9 min on 16 vCPUs (AMD EPYC).", "pydefect, finite-size charge corrections, 12 runs: 2 to 4 s each on 4 vCPUs, summing to 29 s.", "Its runs, timed or not, include those on the perfect crystal, and any on an element, but not those behind its hull of competing phases."]}}